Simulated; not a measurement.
{"material": "amorphous SiO₂/largely crystalline HfO₂ with an oxide layer of 50% Lu and 50% Tl", "family": "dipole layers between amorphous silica and largely crystalline hafnia", "design": {"dopant": "Tl", "codopant": "Lu", "share": 50}, "added_cations_1e14_per_cm2": {"Lu": 3.63, "Tl": 3.63}, "method": "Learned potentials made this structure. NEP89 quenched the two films, and PET-MAD relaxed them, and then, with every mass set to 25 u, melted the middle of the stack at 5000 K, held it at 3200 K for 4.5 ps, cooled it to 1400 K in 9 ps and then to 100 K, and relaxed it. r²SCAN at 500 eV (PAW, Γ point, dipole correction) then relaxed it for up to 12 steps, towards 0.12 eV/Å. Atoms tagged 0 stayed where the potentials put them, and those tagged 2 moved as one body. The undoped stacks' and crystalline oxides' values were calculated beforehand in the DFT code, with the same PAW files. A threshold shift is the vacuum step of a blank, which is the same stack with a layer of HfO₂, less this stack's.", "check_against_measurements": "This method missed its check: for six elements, differences between mean shifts were 0.32 V off, where 0.25 was allowed and predicting no change gives 0.44. That supports a large change's direction, and not its size. The other quantities are unchecked. No measured shift was compared for Lu. No measured shift was compared for Tl.", "limits": "There is no silicon channel, gate metal or fixed charge, and the layer was put at the interface by hand. The potentials have no explicit long-range electrostatics. PET-MAD's energies favour large dipoles more than r²SCAN's do, so it probably exaggerates differences between layers. The slab's free faces can set its gap. The melt's height is fixed by an assumed volume for each oxide, which the added thickness mostly repeats.", "note": "This is one small glass. Its step scatters from glass to glass by 0.6 to 1.2 V, depending on the layer, so only the mean of many is a prediction. A state's shares are as the DFT code divides it among the atoms, and another division would give other shares.", "zero_of_the_shifts": "The blank only adds HfO₂ to HfO₂, which should shift nothing, yet its vacuum step lies 0.26 ± 0.05 V from that of the stack with no layer, for an unknown cause. So the zero of these shifts is unsure by about that much, and those from the blank were mostly more negative than the measured ones.", "threshold_shift_of_all_cells_V": {"mean": -0.734, "standard_error": 0.084, "cells": 125, "mean_from_the_stack_with_no_layer": -0.454}, "r2SCAN": {"vacuum_step_hafnia_less_silica_eV": -1.119, "slab_gap_eV": 3.902, "highest_filled_state_shares": {"O": 0.76, "Si": 0.02, "Hf": 0.01, "Lu": 0.04, "Tl": 0.16}, "lowest_empty_state_shares": {"O": 0.34, "Si": 0.01, "Hf": 0.08, "Lu": 0.01, "Tl": 0.56}, "threshold_shift_V": -0.558, "largest_force_left_eV_per_angstrom": 0.113, "dopants": {"Lu": {"effective_coordination_number": 5.13, "oxygen_bond_angstrom": 2.193, "share_of_its_oxygens_on_Si": 0.21, "share_of_its_oxygens_on_Hf": 0.84}, "Tl": {"effective_coordination_number": 3.73, "oxygen_bond_angstrom": 2.705, "share_of_its_oxygens_on_Si": 0.38, "share_of_its_oxygens_on_Hf": 0.77}}, "Si_O_Si_bridges": 45, "oxygens_on_one_Si": 6, "O_O_bonds": 0}, "structure_from_the_learned_potentials": {"cell_angstrom": [10.5, 10.5, 29.0], "elements": "O O O O Si O O Si Si Si O O Si O O O O Si Si O O O O O Si Si O Si O O O O O Si Si Si O Si Si Si Si O O O O O O Si O O O O O O O O O O Si Si Si O O Si O O Si O O O Si O O O Hf O O Hf O O O Hf O O Hf O Hf Hf O O O O Hf Hf Hf O O O Hf Hf O O O O O O O Hf Hf Hf Hf O O Hf Hf O O O O Hf O O Hf Hf O Hf O Hf O O O Hf O O O O O O Hf O O O O O O O Lu O Tl Tl Tl O Lu O O Lu O Tl O Lu", "tags": "0100101111100111011011101001101010000000011100100110101000010000011011102121121212222122211211122112222222111111122211111211211212121212222212111111111111111111", "positions_angstrom": [[6.782, 2.084, 7.403], [9.328, 8.459, 10.438], [2.41, 1.189, 8.2], [6.141, 0.869, 5.164], [1.262, 6.229, 12.005], [6.708, 7.78, 6.432], [5.789, 8.541, 14.009], [0.779, 0.579, 12.184], [10.498, 5.146, 9.686], [5.977, 9.149, 12.535], [2.431, 2.886, 11.714], [4.824, 8.987, 5.284], [7.979, 6.825, 6.85], [5.085, 2.479, 11.839], [4.721, 6.189, 9.748], [1.19, 6.028, 10.387], [10.348, 5.186, 8.085], [2.443, 0.352, 9.608], [8.505, 7.265, 9.737], [9.706, 1.882, 7.806], [1.226, 0.689, 10.624], [6.975, 7.316, 10.098], [9.113, 5.835, 10.214], [5.014, 4.557, 7.6], [5.152, 1.066, 11.073], [10.426, 5.354, 6.47], [1.465, 5.712, 6.018], [0.897, 3.36, 11.792], [2.225, 9.31, 9.173], [2.702, 5.34, 8.296], [0.18, 3.658, 10.344], [10.083, 3.88, 5.913], [0.24, 2.089, 12.573], [9.359, 0.531, 8.64], [7.016, 2.098, 5.79], [4.957, 0.007, 5.892], [5.346, 5.989, 5.342], [6.513, 0.741, 8.26], [1.21, 9.049, 7.924], [5.143, 7.518, 5.952], [9.977, 2.309, 6.259], [5.08, 8.3, 11.451], [9.982, 10.116, 12.429], [0.817, 4.755, 12.633], [9.336, 6.486, 5.974], [7.905, 10.429, 8.279], [3.782, 0.58, 10.414], [2.366, 6.455, 7.169], [0.948, 1.643, 5.924], [5.464, 0.166, 12.375], [6.183, 1.06, 9.82], [7.331, 5.355, 7.039], [0.256, 7.343, 12.572], [8.602, 1.874, 5.45], [4.003, 3.806, 10.057], [1.222, 7.476, 7.714], [6.362, 3.542, 5.39], [3.753, 7.246, 6.815], [2.174, 0.802, 6.604], [5.658, 6.861, 10.884], [5.979, 4.816, 6.32], [10.334, 9.829, 8.199], [5.356, 10.391, 7.489], [4.13, 4.898, 8.917], [1.809, 9.721, 6.576], [2.642, 6.848, 12.598], [3.907, 3.574, 11.69], [3.577, 0.885, 5.784], [9.111, 0.581, 10.274], [6.035, 6.071, 12.221], [8.912, 9.778, 11.267], [8.545, 7.534, 8.17], [7.587, 5.658, 22.01], [0.468, 7.104, 18.091], [2.335, 6.777, 22.307], [2.33, 6.985, 20.103], [8.266, 7.459, 17.864], [9.337, 1.525, 22.308], [3.233, 7.958, 14.879], [7.585, 8.184, 21.818], [4.102, 6.942, 18.022], [4.085, 4.193, 23.407], [4.077, 2.936, 21.824], [5.836, 8.149, 23.77], [2.335, 1.528, 22.308], [4.609, 9.569, 18.319], [5.837, 6.775, 22.302], [4.085, 9.442, 23.405], [2.338, 5.343, 23.836], [0.552, 1.717, 18.208], [9.405, 9.48, 19.979], [0.582, 8.183, 21.82], [7.739, 8.259, 19.684], [2.256, 0.486, 18.41], [3.98, 3.14, 19.665], [5.838, 5.341, 23.83], [0.583, 2.934, 21.826], [7.274, 9.994, 18.863], [5.85, 0.769, 18.214], [5.836, 1.526, 22.306], [9.336, 2.898, 23.778], [2.333, 8.15, 23.776], [5.835, 0.09, 23.833], [2.336, 0.092, 23.834], [4.085, 0.411, 22.014], [7.585, 2.933, 21.822], [0.386, 4.493, 18.029], [9.321, 5.693, 18.516], [7.427, 3.314, 19.679], [0.526, 3.145, 19.683], [4.042, 8.16, 19.652], [2.406, 9.483, 19.776], [7.521, 4.85, 18.053], [0.585, 9.439, 23.405], [7.586, 9.438, 23.403], [9.336, 0.088, 23.835], [7.591, 1.984, 18.162], [0.27, 8.25, 15.032], [5.904, 7.361, 20.076], [9.21, 0.531, 18.593], [9.361, 6.935, 20.183], [7.586, 0.409, 22.016], [1.665, 8.415, 13.738], [5.491, 5.468, 17.676], [9.335, 8.147, 23.773], [0.646, 8.377, 19.716], [9.241, 4.284, 19.969], [7.587, 4.192, 23.403], [5.814, 1.816, 20.141], [9.335, 5.341, 23.832], [3.982, 1.698, 18.244], [0.586, 4.19, 23.409], [2.269, 1.754, 20.172], [5.835, 2.901, 23.774], [0.496, 9.731, 18.151], [0.586, 0.407, 22.015], [0.588, 5.656, 22.016], [2.334, 2.9, 23.78], [9.338, 6.775, 22.303], [4.077, 8.186, 21.82], [9.335, 1.799, 20.195], [4.085, 5.66, 22.015], [5.729, 0.461, 16.253], [3.891, 4.297, 17.781], [7.562, 9.354, 12.072], [3.982, 4.534, 12.954], [2.217, 5.666, 18.304], [5.368, 5.568, 15.713], [8.511, 6.652, 13.484], [4.33, 3.066, 15.182], [0.683, 1.442, 15.533], [9.032, 0.019, 16.622], [9.84, 8.578, 16.756], [2.628, 0.013, 16.492], [5.652, 4.35, 19.634], [4.307, 9.356, 16.095], [1.866, 10.364, 13.141], [7.623, 0.968, 14.843], [2.269, 4.257, 19.863], [4.595, 6.452, 13.823]]}, "structure_after_r2SCAN": {"cell_angstrom": [10.5, 10.5, 29.0], "elements": "O O O O Si O O Si Si Si O O Si O O O O Si Si O O O O O Si Si O Si O O O O O Si Si Si O Si Si Si Si O O O O O O Si O O O O O O O O O O Si Si Si O O Si O O Si O O O Si O O O Hf O O Hf O O O Hf O O Hf O Hf Hf O O O O Hf Hf Hf O O O Hf Hf O O O O O O O Hf Hf Hf Hf O O Hf Hf O O O O Hf O O Hf Hf O Hf O Hf O O O Hf O O O O O O Hf O O O O O O O Lu O Tl Tl Tl O Lu O O Lu O Tl O Lu", "tags": "0100101111100111011011101001101010000000011100100110101000010000011011102121121212222122211211122112222222111111122211111211211212121212222212111111111111111111", "positions_angstrom": [[6.782, 2.084, 7.403], [9.301, 8.465, 10.428], [2.41, 1.189, 8.2], [6.141, 0.869, 5.164], [1.192, 6.262, 11.972], [6.708, 7.78, 6.432], [5.679, 8.662, 14.0], [0.761, 0.627, 12.119], [10.453, 5.162, 9.679], [5.965, 9.212, 12.521], [2.398, 2.895, 11.728], [4.824, 8.987, 5.284], [7.979, 6.825, 6.85], [5.051, 2.538, 11.821], [4.714, 6.16, 9.794], [1.14, 6.055, 10.358], [10.348, 5.186, 8.085], [2.446, 0.356, 9.601], [8.476, 7.276, 9.734], [9.706, 1.882, 7.806], [1.199, 0.724, 10.561], [6.931, 7.369, 10.025], [9.056, 5.832, 10.205], [5.014, 4.557, 7.6], [5.14, 1.125, 11.057], [10.426, 5.354, 6.47], [1.465, 5.712, 6.018], [0.87, 3.389, 11.756], [2.23, 9.311, 9.171], [2.702, 5.34, 8.296], [0.16, 3.673, 10.31], [10.083, 3.88, 5.913], [0.16, 2.117, 12.487], [9.359, 0.531, 8.64], [7.016, 2.098, 5.79], [4.957, 0.007, 5.892], [5.346, 5.989, 5.342], [6.513, 0.741, 8.26], [1.21, 9.049, 7.924], [5.143, 7.518, 5.952], [9.977, 2.309, 6.259], [5.067, 8.352, 11.434], [10.018, 10.096, 12.391], [0.792, 4.776, 12.606], [9.336, 6.486, 5.974], [7.905, 10.429, 8.279], [3.768, 0.595, 10.43], [2.366, 6.455, 7.169], [0.948, 1.643, 5.924], [5.496, 0.237, 12.348], [6.166, 1.103, 9.802], [7.331, 5.355, 7.039], [0.131, 7.32, 12.534], [8.602, 1.874, 5.45], [3.944, 3.755, 9.991], [1.222, 7.476, 7.714], [6.362, 3.542, 5.39], [3.753, 7.246, 6.815], [2.174, 0.802, 6.604], [5.66, 6.912, 10.875], [5.979, 4.816, 6.32], [10.334, 9.829, 8.199], [5.356, 10.391, 7.489], [4.13, 4.898, 8.917], [1.809, 9.721, 6.576], [2.544, 6.963, 12.514], [3.862, 3.616, 11.633], [3.577, 0.885, 5.784], [9.095, 0.584, 10.275], [6.096, 6.196, 12.239], [8.898, 9.776, 11.265], [8.545, 7.534, 8.17], [7.353, 6.078, 21.694], [0.219, 7.523, 17.807], [2.101, 7.197, 21.991], [2.099, 7.4, 19.793], [8.001, 7.849, 17.568], [9.103, 1.946, 21.992], [3.069, 8.107, 14.769], [7.351, 8.604, 21.502], [3.876, 7.387, 17.693], [3.851, 4.613, 23.091], [3.843, 3.357, 21.508], [5.602, 8.57, 23.454], [2.101, 1.948, 21.992], [4.452, 9.97, 18.073], [5.603, 7.196, 21.986], [3.851, 9.862, 23.088], [2.104, 5.763, 23.52], [0.338, 2.135, 17.899], [9.174, 9.896, 19.669], [0.348, 8.604, 21.504], [7.507, 8.677, 19.376], [2.024, 0.879, 18.09], [3.74, 3.542, 19.358], [5.605, 5.762, 23.514], [0.35, 3.354, 21.509], [7.081, 10.398, 18.51], [5.629, 1.169, 17.915], [5.602, 1.946, 21.99], [9.102, 3.318, 23.462], [2.099, 8.57, 23.46], [5.602, 0.51, 23.517], [2.103, 0.512, 23.518], [3.851, 0.831, 21.698], [7.351, 3.354, 21.506], [0.163, 4.899, 17.721], [9.1, 6.094, 18.229], [7.231, 3.704, 19.368], [0.308, 3.559, 19.374], [3.814, 8.565, 19.351], [2.187, 9.887, 19.448], [7.318, 5.23, 17.801], [0.351, 9.859, 23.089], [7.352, 9.858, 23.087], [9.102, 0.509, 23.519], [7.364, 2.394, 17.82], [0.105, 8.367, 14.902], [5.678, 7.737, 19.752], [8.988, 0.939, 18.272], [9.118, 7.359, 19.876], [7.352, 0.829, 21.7], [1.508, 8.516, 13.622], [5.289, 5.88, 17.486], [9.101, 8.567, 23.457], [0.415, 8.799, 19.408], [9.039, 4.705, 19.686], [7.353, 4.612, 23.087], [5.59, 2.202, 19.821], [9.101, 5.761, 23.516], [3.752, 2.108, 17.912], [0.352, 4.61, 23.093], [2.05, 2.161, 19.858], [5.601, 3.321, 23.458], [0.253, 10.15, 17.846], [0.352, 0.827, 21.699], [0.354, 6.076, 21.7], [2.1, 3.321, 23.464], [9.104, 7.195, 21.987], [3.843, 8.606, 21.504], [9.078, 2.221, 19.864], [3.851, 6.08, 21.699], [5.493, 0.853, 15.952], [3.659, 4.719, 17.54], [7.559, 9.357, 12.091], [3.932, 4.7, 12.774], [1.986, 6.084, 18.005], [5.265, 5.813, 15.558], [8.427, 6.479, 13.504], [3.92, 3.151, 15.169], [0.461, 1.876, 15.298], [8.843, 0.467, 16.274], [9.56, 8.971, 16.464], [2.458, 0.313, 16.229], [5.438, 4.728, 19.361], [4.149, 9.62, 15.847], [1.871, 10.463, 13.074], [7.392, 1.72, 14.721], [2.03, 4.672, 19.576], [4.49, 6.608, 13.712]]}, "run_times": ["melt and quench of 2 cells with the learned potential PET-MAD, 64 runs (160 atoms): 1,968 to 5,215 s each on 4 vCPUs (AMD EPYC, Intel Xeon).", "r²SCAN relaxation, 125 runs (160 atoms): 128 to 1,288 s each on 16 vCPUs (AMD EPYC, Intel Xeon).", "HSE06 single point, 4 runs (160 atoms): 514 to 918 s each on 16 vCPUs (AMD EPYC, Intel Xeon)."]}